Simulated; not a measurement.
{"formula": "V3Si2O8", "space_group": "Pc", "property": "infrared spectrum", "method": {"name": "r²SCAN+U (U = 1 eV on V), from the harmonic vibrations at Γ and the Born charges, with those charges from Berry phases, and with the electronic permittivity in HSE06", "program": "dft", "known_error": "In our tests of r²SCAN on 200 measured infrared and Raman lines of 41 crystals, half of the frequencies were within 1.6% and nine in ten within 7%, soft ones worst, but no intensity was compared with a measurement; none of those tests was on a magnet."}, "notes": ["In our tests HSE06's electronic permittivity was 5% below the measured one in MnO, and 7 to 25% below PBEsol+U's in four oxides.", "By symmetry, the optical modes are 37A′ + 38A″, seen in both Raman and infrared spectra.", "Only a few kinds of bond are examined in naming a mode's motion, so it may also stretch others.", "The magnetic order has less symmetry than the atoms, and the modes are averaged over its domains, so any splitting that it causes is left out.", "The lines are at their harmonic, transverse frequencies. Stability away from Γ wasn't calculated. Intensities are areas, averaged over directions and for a mole of the formula as it's written. A relative one has the largest as 100. Brackets give the direction of the field that is absorbed. Only the main shares of the kinetic energy are given.", "The remaining notes are on the crystal's structure and ground state.", "In our tests on oxides, the gap in r²SCAN with a U missed measured ones by 0.5 eV on average, and was about as often too wide as too narrow.", "r²SCAN+U can choose the wrong magnetic order, or give one to a crystal that really has none.", "With a U, an order of the d orbitals can distort a crystal far more than it really does."], "caution": "Some of these results are doubtful; see the notes after them.", "values": {"infrared_active_lines": 75, "strongest_line_cm-1": 861, "its_intensity_km_per_mol": 1754, "total_intensity_km_per_mol": 15741, "highest_polar_longitudinal_frequency_cm-1": 1060, "lines": [{"frequency_cm-1": 125, "symmetry": "A′ (⊥ b)", "relative_intensity": 33, "raman_active": true, "kinetic_energy": "V 58%, O 31%"}, {"frequency_cm-1": 128, "symmetry": "A″ (∥ b)", "relative_intensity": 23, "raman_active": true, "kinetic_energy": "V 61%, O 27%"}, {"frequency_cm-1": 166, "symmetry": "A′ (⊥ b)", "relative_intensity": 7, "raman_active": true, "kinetic_energy": "V 59%, O 28%"}, {"frequency_cm-1": 173, "symmetry": "A′ (⊥ b)", "relative_intensity": 0, "raman_active": true, "kinetic_energy": "V 68%, O 30%"}, {"frequency_cm-1": 173, "symmetry": "A″ (∥ b)", "relative_intensity": 0, "raman_active": true, "kinetic_energy": "V 46%, O 36%, Si 18%"}, {"frequency_cm-1": 206, "symmetry": "A′ (⊥ b)", "relative_intensity": 0, "raman_active": true, "kinetic_energy": "V 80%, O 19%"}, {"frequency_cm-1": 212, "symmetry": "A″ (∥ b)", "relative_intensity": 0, "raman_active": true, "kinetic_energy": "V 65%, O 25%"}, {"frequency_cm-1": 221, "symmetry": "A″ (∥ b)", "relative_intensity": 0, "raman_active": true, "kinetic_energy": "V 73%, O 17%"}, {"frequency_cm-1": 226, "symmetry": "A″ (∥ b)", "relative_intensity": 4, "raman_active": true, "kinetic_energy": "V 70%, O 25%"}, {"frequency_cm-1": 235, "symmetry": "A′ (⊥ b)", "relative_intensity": 0, "raman_active": true, "kinetic_energy": "V 78%, O 19%"}, {"frequency_cm-1": 239, "symmetry": "A″ (∥ b)", "relative_intensity": 0, "raman_active": true, "kinetic_energy": "V 51%, O 30%, Si 19%"}, {"frequency_cm-1": 240, "symmetry": "A′ (⊥ b)", "relative_intensity": 1, "raman_active": true, "kinetic_energy": "V 75%, O 18%"}, {"frequency_cm-1": 245, "symmetry": "A′ (⊥ b)", "relative_intensity": 0, "raman_active": true, "kinetic_energy": "O 70%, Si 25%", "motion": "shifts SiO₄ groups"}, {"frequency_cm-1": 245, "symmetry": "A″ (∥ b)", "relative_intensity": 1, "raman_active": true, "kinetic_energy": "V 52%, O 29%, Si 19%"}, {"frequency_cm-1": 251, "symmetry": "A′ (⊥ b)", "relative_intensity": 0, "raman_active": true, "kinetic_energy": "V 77%"}, {"frequency_cm-1": 253, "symmetry": "A″ (∥ b)", "relative_intensity": 0, "raman_active": true, "kinetic_energy": "O 64%, V 23%"}, {"frequency_cm-1": 267, "symmetry": "A″ (∥ b)", "relative_intensity": 8, "raman_active": true, "kinetic_energy": "V 69%, O 27%"}, {"frequency_cm-1": 284, "symmetry": "A″ (∥ b)", "relative_intensity": 0, "raman_active": true, "kinetic_energy": "O 77%"}, {"frequency_cm-1": 302, "symmetry": "A′ (⊥ b)", "relative_intensity": 12, "raman_active": true, "kinetic_energy": "O 62%, Si 20%, V 18%"}, {"frequency_cm-1": 310, "symmetry": "A′ (⊥ b)", "relative_intensity": 0, "raman_active": true, "kinetic_energy": "O 75%, Si 22%", "motion": "shifts SiO₄ groups"}, {"frequency_cm-1": 317, "symmetry": "A″ (∥ b)", "relative_intensity": 4, "raman_active": true, "kinetic_energy": "O 62%, V 30%"}, {"frequency_cm-1": 335, "symmetry": "A′ (⊥ b)", "relative_intensity": 4, "raman_active": true, "kinetic_energy": "O 73%, V 22%", "motion": "turns SiO₄ groups"}, {"frequency_cm-1": 345, "symmetry": "A′ (⊥ b)", "relative_intensity": 8, "raman_active": true, "kinetic_energy": "O 70%, Si 20%"}, {"frequency_cm-1": 346, "symmetry": "A″ (∥ b)", "relative_intensity": 6, "raman_active": true, "kinetic_energy": "O 61%, V 34%"}, {"frequency_cm-1": 353, "symmetry": "A″ (∥ b)", "relative_intensity": 1, "raman_active": true, "kinetic_energy": "O 64%, V 23%"}, {"frequency_cm-1": 353, "symmetry": "A″ (∥ b)", "relative_intensity": 16, "raman_active": true, "kinetic_energy": "O 62%, V 24%"}, {"frequency_cm-1": 362, "symmetry": "A′ (⊥ b)", "relative_intensity": 21, "raman_active": true, "kinetic_energy": "O 69%, V 24%"}, {"frequency_cm-1": 363, "symmetry": "A″ (∥ b)", "relative_intensity": 4, "raman_active": true, "kinetic_energy": "O 71%, V 19%"}, {"frequency_cm-1": 375, "symmetry": "A′ (⊥ b)", "relative_intensity": 14, "raman_active": true, "kinetic_energy": "O 82%", "motion": "turns SiO₄ groups"}, {"frequency_cm-1": 383, "symmetry": "A″ (∥ b)", "relative_intensity": 0, "raman_active": true, "kinetic_energy": "O 83%", "motion": "turns SiO₄ groups"}, {"frequency_cm-1": 390, "symmetry": "A′ (⊥ b)", "relative_intensity": 0, "raman_active": true, "kinetic_energy": "O 78%, V 16%", "motion": "stretches V–O"}, {"frequency_cm-1": 393, "symmetry": "A′ (⊥ b)", "relative_intensity": 1, "raman_active": true, "kinetic_energy": "O 84%", "motion": "stretches V–O"}, {"frequency_cm-1": 395, "symmetry": "A″ (∥ b)", "relative_intensity": 0, "raman_active": true, "kinetic_energy": "O 79%", "motion": "turns SiO₄ groups"}, {"frequency_cm-1": 404, "symmetry": "A′ (⊥ b)", "relative_intensity": 2, "raman_active": true, "kinetic_energy": "O 78%", "motion": "stretches V–O"}, {"frequency_cm-1": 412, "symmetry": "A′ (⊥ b)", "relative_intensity": 0, "raman_active": true, "kinetic_energy": "O 90%", "motion": "bends SiO₄ groups"}, {"frequency_cm-1": 413, "symmetry": "A″ (∥ b)", "relative_intensity": 0, "raman_active": true, "kinetic_energy": "O 72%, V 24%", "motion": "stretches V–O"}, {"frequency_cm-1": 422, "symmetry": "A″ (∥ b)", "relative_intensity": 0, "raman_active": true, "kinetic_energy": "O 59%, V 30%", "motion": "stretches V–O"}, {"frequency_cm-1": 435, "symmetry": "A″ (∥ b)", "relative_intensity": 5, "raman_active": true, "kinetic_energy": "O 55%, V 26%, Si 19%", "motion": "stretches V–O"}, {"frequency_cm-1": 436, "symmetry": "A′ (⊥ b)", "relative_intensity": 27, "raman_active": true, "kinetic_energy": "O 68%, V 27%", "motion": "stretches V–O"}, {"frequency_cm-1": 441, "symmetry": "A′ (⊥ b)", "relative_intensity": 6, "raman_active": true, "kinetic_energy": "O 64%, V 27%", "motion": "stretches V–O"}, {"frequency_cm-1": 453, "symmetry": "A′ (⊥ b)", "relative_intensity": 8, "raman_active": true, "kinetic_energy": "O 78%, V 17%", "motion": "stretches V–O"}, {"frequency_cm-1": 455, "symmetry": "A″ (∥ b)", "relative_intensity": 28, "raman_active": true, "kinetic_energy": "O 71%, V 23%", "motion": "stretches V–O"}, {"frequency_cm-1": 467, "symmetry": "A′ (⊥ b)", "relative_intensity": 4, "raman_active": true, "kinetic_energy": "O 77%, V 20%", "motion": "stretches V–O"}, {"frequency_cm-1": 473, "symmetry": "A″ (∥ b)", "relative_intensity": 41, "raman_active": true, "kinetic_energy": "O 75%, V 22%", "motion": "bends SiO₄ groups"}, {"frequency_cm-1": 474, "symmetry": "A′ (⊥ b)", "relative_intensity": 10, "raman_active": true, "kinetic_energy": "O 72%, V 21%", "motion": "stretches V–O"}, {"frequency_cm-1": 489, "symmetry": "A″ (∥ b)", "relative_intensity": 1, "raman_active": true, "kinetic_energy": "O 90%", "motion": "bends SiO₄ groups"}, {"frequency_cm-1": 508, "symmetry": "A″ (∥ b)", "relative_intensity": 2, "raman_active": true, "kinetic_energy": "O 75%, Si 17%", "motion": "bends SiO₄ groups"}, {"frequency_cm-1": 518, "symmetry": "A″ (∥ b)", "relative_intensity": 0, "raman_active": true, "kinetic_energy": "O 80%", "motion": "bends SiO₄ groups"}, {"frequency_cm-1": 523, "symmetry": "A′ (⊥ b)", "relative_intensity": 2, "raman_active": true, "kinetic_energy": "O 61%, Si 26%", "motion": "bends SiO₄ groups"}, {"frequency_cm-1": 536, "symmetry": "A″ (∥ b)", "relative_intensity": 0, "raman_active": true, "kinetic_energy": "O 77%, Si 20%", "motion": "bends SiO₄ groups"}, {"frequency_cm-1": 541, "symmetry": "A′ (⊥ b)", "relative_intensity": 3, "raman_active": true, "kinetic_energy": "O 73%, Si 24%", "motion": "bends SiO₄ groups"}, {"frequency_cm-1": 550, "symmetry": "A″ (∥ b)", "relative_intensity": 8, "raman_active": true, "kinetic_energy": "O 68%, Si 20%", "motion": "bends SiO₄ groups"}, {"frequency_cm-1": 557, "symmetry": "A′ (⊥ b)", "relative_intensity": 12, "raman_active": true, "kinetic_energy": "O 72%, Si 17%", "motion": "bends SiO₄ groups"}, {"frequency_cm-1": 558, "symmetry": "A″ (∥ b)", "relative_intensity": 2, "raman_active": true, "kinetic_energy": "O 74%, Si 21%", "motion": "bends SiO₄ groups"}, {"frequency_cm-1": 564, "symmetry": "A′ (⊥ b)", "relative_intensity": 6, "raman_active": true, "kinetic_energy": "O 72%, Si 19%", "motion": "bends SiO₄ groups"}, {"frequency_cm-1": 574, "symmetry": "A′ (⊥ b)", "relative_intensity": 31, "raman_active": true, "kinetic_energy": "O 66%, Si 22%", "motion": "bends SiO₄ groups"}, {"frequency_cm-1": 587, "symmetry": "A′ (⊥ b)", "relative_intensity": 0, "raman_active": true, "kinetic_energy": "O 67%, Si 22%", "motion": "bends SiO₄ groups"}, {"frequency_cm-1": 597, "symmetry": "A″ (∥ b)", "relative_intensity": 0, "raman_active": true, "kinetic_energy": "O 82%, Si 17%", "motion": "bends SiO₄ groups"}, {"frequency_cm-1": 602, "symmetry": "A″ (∥ b)", "relative_intensity": 1, "raman_active": true, "kinetic_energy": "O 79%, Si 18%", "motion": "bends SiO₄ groups"}, {"frequency_cm-1": 732, "symmetry": "A′ (⊥ b)", "relative_intensity": 26, "raman_active": true, "kinetic_energy": "O 70%, Si 29%", "motion": "stretches Si–O antisymmetrically"}, {"frequency_cm-1": 737, "symmetry": "A″ (∥ b)", "relative_intensity": 49, "raman_active": true, "kinetic_energy": "O 70%, Si 29%", "motion": "stretches Si–O antisymmetrically"}, {"frequency_cm-1": 773, "symmetry": "A′ (⊥ b)", "relative_intensity": 20, "raman_active": true, "kinetic_energy": "O 68%, Si 31%", "motion": "stretches Si–O antisymmetrically"}, {"frequency_cm-1": 775, "symmetry": "A″ (∥ b)", "relative_intensity": 7, "raman_active": true, "kinetic_energy": "O 70%, Si 29%", "motion": "stretches Si–O antisymmetrically"}, {"frequency_cm-1": 856, "symmetry": "A″ (∥ b)", "relative_intensity": 0, "raman_active": true, "kinetic_energy": "O 90%", "motion": "stretches Si–O"}, {"frequency_cm-1": 861, "symmetry": "A′ (⊥ b)", "relative_intensity": 100, "raman_active": true, "kinetic_energy": "O 62%, Si 37%", "motion": "stretches Si–O antisymmetrically"}, {"frequency_cm-1": 863, "symmetry": "A″ (∥ b)", "relative_intensity": 4, "raman_active": true, "kinetic_energy": "O 72%, Si 28%", "motion": "stretches Si–O antisymmetrically"}, {"frequency_cm-1": 877, "symmetry": "A′ (⊥ b)", "relative_intensity": 22, "raman_active": true, "kinetic_energy": "O 81%, Si 18%", "motion": "stretches Si–O"}, {"frequency_cm-1": 884, "symmetry": "A″ (∥ b)", "relative_intensity": 1, "raman_active": true, "kinetic_energy": "O 78%, Si 21%", "motion": "stretches Si–O"}, {"frequency_cm-1": 890, "symmetry": "A′ (⊥ b)", "relative_intensity": 38, "raman_active": true, "kinetic_energy": "O 79%, Si 20%", "motion": "stretches Si–O"}, {"frequency_cm-1": 897, "symmetry": "A″ (∥ b)", "relative_intensity": 97, "raman_active": true, "kinetic_energy": "O 64%, Si 36%", "motion": "stretches Si–O antisymmetrically"}, {"frequency_cm-1": 899, "symmetry": "A′ (⊥ b)", "relative_intensity": 69, "raman_active": true, "kinetic_energy": "O 70%, Si 29%", "motion": "stretches Si–O antisymmetrically"}, {"frequency_cm-1": 908, "symmetry": "A′ (⊥ b)", "relative_intensity": 41, "raman_active": true, "kinetic_energy": "O 69%, Si 30%", "motion": "stretches Si–O antisymmetrically"}, {"frequency_cm-1": 914, "symmetry": "A″ (∥ b)", "relative_intensity": 6, "raman_active": true, "kinetic_energy": "O 63%, Si 37%", "motion": "stretches Si–O antisymmetrically"}, {"frequency_cm-1": 917, "symmetry": "A′ (⊥ b)", "relative_intensity": 30, "raman_active": true, "kinetic_energy": "O 64%, Si 36%", "motion": "stretches Si–O antisymmetrically"}, {"frequency_cm-1": 933, "symmetry": "A″ (∥ b)", "relative_intensity": 7, "raman_active": true, "kinetic_energy": "O 59%, Si 40%", "motion": "stretches Si–O antisymmetrically"}]}, "structure": {"cell": {"a": 6.258, "b": 8.033, "c": 5.877, "beta": 117.11}, "sites": [["V", "2a", 0, 0.0003, 0], ["V", "2a", 0.2698, 0.2537, 0.3781], ["V", "2a", 0.5235, 0.4975, 0.2573], ["Si", "2a", 0.012, 0.3614, 0.7508], ["Si", "2a", 0.5136, 0.135, 0.0011], ["O", "2a", 0.0246, 0.2456, 0.5284], ["O", "2a", 0.0277, 0.2455, 0.9855], ["O", "2a", 0.2493, 0.4912, 0.867], ["O", "2a", 0.275, 0.0038, 0.8875], ["O", "2a", 0.5043, 0.2501, 0.7708], ["O", "2a", 0.5088, 0.2478, 0.228], ["O", "2a", 0.7586, 0.022, 0.1228], ["O", "2a", 0.7694, 0.4737, 0.6337]], "relaxed_in": "r²SCAN+U (U = 1 eV on V)", "starting_structure": "a calculated one from the Alexandria database"}, "ground_state": {"method": "r²SCAN+U", "program": "dft", "energy_above_hull_meV_per_atom": 26, "magnetic_order": "antiferromagnetic"}, "notes_on_the_results": {"notes": ["The second strongest line, at 897 cm⁻¹, is 97% as strong as the strongest, so a small error could make them change places.", "The Born charges, as means over directions and each element's atoms, are 2.90 for V, 3.93 for Si and −2.07 for O. A line's dipole needn't follow from the mean Born charges, since their principal values run from −2.18 to 6.32 for V, from 2.92 to 5.29 for Si and from −4.96 to 0.35 for O.", "The remaining notes are on the crystal's structure and ground state.", "The crystal's relaxation began in space group Cmce with 26 atoms in the primitive cell, and didn't keep that symmetry."]}, "run_times": {"this_property": ["r²SCAN+U finite-difference Γ-point phonons with their ground state (26 atoms, 168 k-points, spin-polarised): 1.8 h on 16 vCPUs (AMD EPYC).", "r²SCAN+U single point with Berry-phase polarisation, 157 runs (26 atoms, 210 k-points, spin-polarised): 68 s to 1.8 min each on 16 vCPUs (AMD EPYC), summing to 3.7 h.", "HSE06 single point (26 atoms, 48 k-points, spin-polarised): 36 min on 16 vCPUs (AMD EPYC).", "HSE06 DFPT permittivity and Born charges with their ground state (26 atoms, 48 k-points, further k-points of its own for the field's response, spin-polarised): 15 min on 32 vCPUs (AMD EPYC).", "Together these used 106 vCPU-hours."]}}